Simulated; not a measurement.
{"formula": "Sr2SnSbP", "space_group": "P2_1/m", "property": "Seebeck coefficient against doping and temperature", "of": {"carriers": "holes"}, "method": {"name": "Boltzmann equation at a constant relaxation time, on r²SCAN's bands with spin–orbit coupling and without rVV10", "program": "The DFT code and BoltzTraP2 26.3.1", "known_error": "In our tests on 18 doped crystals with gaps under 1 eV in r²SCAN, it missed 76 measured coefficients by 24 μV/K in the median, and nine in ten by under 100. Our checks add no k-points between the lines that a note describes, so a value can occasionally be off by several times what they show, above all where many bands cross near an edge, as in a supercell."}, "notes": ["Each mass is that of one parabolic band with as many holes and the same conductivity or Seebeck coefficient. Those are of the holes alone, and count the undoped crystal's own among them.", "The values without an axis are for grains of all orientations side by side. In so low a symmetry the axes are the conductivity's principal ones, which are found anew at each doping and temperature.", "While one sign of carrier conducts, the coefficient depends on how the relaxation time changes with energy, and not on its length. The second set of values has scattering in proportion to the density of states, which in doped crystals missed measurements by more, nearly always falling short, and sometimes had the wrong sign.", "The highest power factor is sought among the dopings of 10¹⁷ to 10²¹ per cm³ that give the coefficient the carriers' own sign, and leave the Fermi level within 0.5 eV of the gap.", "Doping only moves the Fermi level in the static crystal's bands, which is crude at 10²¹ per cm³. Phonon drag and polarons are left out, and whether the crystal can be so doped or so heated isn't calculated.", "The remaining notes are on the crystal's structure and ground state.", "Without spin–orbit coupling, a narrow gap in r²SCAN+rVV10 of a compound of Sb, Te, Hg or Tl can be too wide as well as too narrow."], "caution": "Some of these results are doubtful; see the notes after them.", "values": {"net_doping_per_cm3": [1e+18, 1e+19, 1e+20, 1e+21], "seebeck_coefficient_microvolt_per_K": {"300 K": [608, 410, 214, 39], "600 K": [545, 466, 268, 69], "900 K": [-230, 335, 293, 92]}, "seebeck_coefficient_with_scattering_by_density_of_states_microvolt_per_K": {"300 K": [594, 396, 202, 48], "600 K": [-183, 447, 271, 78], "900 K": [-383, -193, 280, 94]}, "seebeck_coefficient_by_axis_microvolt_per_K": {"best conducting": {"300 K": [611, 413, 218, 45], "600 K": [514, 473, 277, 78], "900 K": [-280, 302, 302, 102]}, "second": {"300 K": [598, 399, 203, 33], "600 K": [592, 456, 259, 58], "900 K": [-154, 389, 282, 75]}, "third": {"300 K": [625, 426, 224, 25], "600 K": [555, 461, 261, 53], "900 K": [-78, 352, 282, 83]}}, "conductivity_over_relaxation_time_1e18_per_ohm_m_s": {"300 K": [0.018, 0.18, 1.8, 17], "600 K": [0.02, 0.18, 1.8, 17], "900 K": [0.17, 0.21, 1.7, 16]}, "conductivity_over_relaxation_time_by_axis_1e18_per_ohm_m_s": {"best conducting": {"300 K": [0.027, 0.27, 2.7, 29], "600 K": [0.031, 0.28, 2.8, 28], "900 K": [0.34, 0.35, 2.8, 27]}, "second": {"300 K": [0.02, 0.2, 1.9, 16], "600 K": [0.019, 0.18, 1.8, 15], "900 K": [0.11, 0.18, 1.6, 14]}, "third": {"300 K": [0.0079, 0.08, 0.83, 6.9], "600 K": [0.009, 0.082, 0.82, 6.4], "900 K": [0.054, 0.089, 0.75, 6.0]}}, "undoped_seebeck_coefficient_microvolt_per_K": {"600 K": -427, "900 K": -302}, "undoped_seebeck_coefficient_with_scattering_by_density_of_states_microvolt_per_K": {"600 K": -547, "900 K": -370}, "undoped_seebeck_coefficient_by_axis_microvolt_per_K": {"best conducting": {"600 K": -474, "900 K": -337}, "second": {"600 K": -379, "900 K": -250}, "third": {"600 K": -223, "900 K": -174}}, "undoped_conductivity_over_relaxation_time_1e18_per_ohm_m_s": {"600 K": 0.016, "900 K": 0.2}, "undoped_conductivity_over_relaxation_time_by_axis_1e18_per_ohm_m_s": {"best conducting": {"600 K": 0.032, "900 K": 0.41}, "second": {"600 K": 0.011, "900 K": 0.13}, "third": {"600 K": 0.0047, "900 K": 0.06}}, "undoped_carriers_of_each_sign_per_cm3": {"600 K": 1.2e+17, "900 K": 1.7e+18}, "fermi_level_below_the_valence_band_top_eV": {"300 K": [-0.12, -0.06, 0.0, 0.16], "600 K": [-0.29, -0.17, -0.04, 0.17], "900 K": [-0.41, -0.29, -0.11, 0.16]}, "conductivity_mass_in_electron_masses": {"300 K": [1.6, 1.6, 1.5, 1.6], "600 K": [1.6, 1.6, 1.6, 1.7], "900 K": [1.6, 1.6, 1.6, 1.8]}, "seebeck_mass_in_electron_masses": {"300 K": [2.4, 2.4, 2.3, 1.3], "600 K": [1.9, 1.9, 1.8, 1.2], "900 K": [1.6, 1.6, 1.5, 1.1]}, "highest_power_factor_over_relaxation_time_1e10_W_per_m_K2_s": {"300 K": 9.0, "600 K": 16, "900 K": 20}, "doping_at_that_power_factor_per_cm3": {"300 K": 2e+20, "600 K": 3e+20, "900 K": 4e+20}, "seebeck_coefficient_at_that_power_factor_microvolt_per_K": {"300 K": 163, "600 K": 175, "900 K": 180}, "gap_of_these_bands_eV": 0.64}, "structure": {"cell": {"a": 7.057, "b": 4.437, "c": 11.071, "beta": 107.01}, "sites": [["Sr", "2e", 0.1554, 0.25, 0.3721], ["Sr", "2e", 0.7778, 0.25, 0.0128], ["Sn", "2e", 0.3347, 0.25, 0.7797], ["Sb", "2e", 0.6598, 0.25, 0.3852], ["P", "2e", 0.9901, 0.25, 0.8208]], "relaxed_in": "r²SCAN+rVV10", "starting_structure": "a calculated one from the Alexandria database"}, "ground_state": {"method": "r²SCAN+rVV10", "program": "dft", "energy_above_hull_meV_per_atom": 66, "magnetic_order": "none"}, "notes_on_the_results": {"notes": ["The undoped crystal's own electrons and holes change the coefficient by 10 μV/K or more up to 10¹⁸ per cm³ at 600 K and up to 10¹⁹ at 900 K, and the second set's often at heavier doping and lower temperature too. Those values, of which some even have their sign reversed, hang on the gap, and on giving electrons and holes the same relaxation time. r²SCAN usually makes a gap too narrow. HSE06 gives these bands a gap of 0.83 eV.", "The bands have a gap of 0.64 eV, against a gap of 0.68 eV without spin–orbit coupling.", "Within 0.3 eV of their top, the valence bands have maxima at Γ (one valley).", "The sums count the calculated bands' states within 1.2 eV of the band edges, with BoltzTraP2's limit on the Fermi function's argument (fd._FD_XMAX) set to 60. For the second set, our script finds the mean squared velocity at each energy in bins of 0.005 meV, on up to eight randomly shifted k-meshes.", "BoltzTraP2 interpolated the bands from 1,453 k-points that symmetry leaves distinct, and misses further points near the edges by about 1 meV. The crystal's lattice planes lie up to 10.6 Å apart, so each k-point near a band edge was put on a line of 16 across the zone, at right angles to those planes. As a check, the sums were repeated with lines of half as many, and with a Fourier series that is smoother from one line to the next, each time with other random shifts. That changes the given tables of Seebeck coefficients and conductivities by 1% or less, with a coefficient's size taken as at least 86 μV/K and at most 500.", "The undoped values hang on the gap, and the coefficient above all on the assumption that electrons and holes have the same relaxation time. At 300 K so few carriers cross the gap that they aren't given."]}, "run_times": {"this_property": ["r²SCAN single point, 2 runs (10 atoms): 10 s (36 k-points) and 17 s (120 k-points) on 4 vCPUs (AMD EPYC).", "r²SCAN single point with band energies, 2 runs (10 atoms, 72 k-points): 10 s (bands at 50 k-points) and 14 s (bands at 125 k-points) on 16 vCPUs (AMD EPYC).", "r²SCAN+SOC single point with band energies, 4 runs (10 atoms, 60 k-points): from 33 s (bands at 42 k-points) to 83 s (bands at 125 k-points) on 16 vCPUs, summing to 3.8 min.", "r²SCAN+SOC single point with band energies, 5 runs (10 atoms, 60 k-points): from 2.2 min (bands at 216 k-points) to 5.2 min (bands at 217 k-points) on 16 vCPUs (Intel Xeon), summing to 14 min.", "BoltzTraP2, band interpolation and Boltzmann transport, 3 runs (10 atoms, 9 bands): from 37 s to 48 s (both of those: 1,453 irreducible k-points) on 4 vCPUs (Intel Xeon), summing to 2.2 min.", "BoltzTraP2, band interpolation and search for valleys (10 atoms, 9 bands, 378 irreducible k-points): 6 s on 4 vCPUs (Intel Xeon).", "Together these used 5.1 vCPU-hours."]}}